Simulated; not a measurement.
{"molecule": "BH(NEt2)", "what": "The cross section and rate for the ionisation of (diethylamido)hydridoboron by electrons, with its polarisability, in the gas", "formula": "C4H11BN", "ligands": {"NEt2": "diethylamido"}, "about": "Each species is calculated as one molecule in vacuum, in its lowest form found. Molecules are chosen to fill series, and some have never been made.", "series": ["The ions of MH(NEt2), in the gas", "The ions of B(NEt2)X, in the gas", "The ions of BHX, in the gas"], "method": {"structure": "The lowest form found of the neutral, a doublet, from starts that the learned potential OrbMol-v2 proposed. It was relaxed in ωB97X-D3(BJ), in PySCF.", "cross_section": "The binary-encounter-Bethe (BEB) model of Kim and Rudd (Phys. Rev. A 50, 3954), a formula with no fitted constant, on the binding and kinetic energies of Hartree–Fock orbitals from PySCF 2.15.1. Those are in def2-TZVP. The level with the largest share (100%) of the orbital that ωB97X-D3(BJ)'s ion lacks is moved to ωB97M-V's vertical ionisation energy, as is any that lies above that, and the others keep Hartree–Fock's energies, which are often too deep. The rates depend strongly on those levels, so they're rougher than the peak. It's the total over all the ions that a collision gives, but leaves out excitation followed by autoionisation. Orbitals of like energies are listed together.", "on_G₀W₀'s_levels": "The same sum, on ωB97X-D3(BJ)'s orbitals in that basis, with their binding energies from PySCF's G₀W₀ (density-fitted, by analytic continuation), and with no level moved. Each estimates a band of the photoelectron spectrum, without spin–orbit coupling, though beyond about 20 eV a real band often breaks up into satellites. Levels that DFT puts deeper than 40 eV only keep DFT's energies, and are marked so. A level's make-up is Löwdin's, in the free atoms' orbitals. Each spin has levels of its own, which only roughly stand for the ion's multiplets.", "dipole_and_polarisability": "ωB97M-V without its VV10 term, in PySCF, with all electrons in x2c-TZVPPall and diffuse functions. The polarisability is the electronic part alone, from the dipole in small static fields."}, "checks_against_measurements": ["On 13 measured peak cross sections of main-group molecules (etchants, CO2 and halides of Si, Ga, Ge and Sn), BEB on Hartree–Fock's levels is off by a mean of 1.54 Å² (20.6%), and it misses the limits that were set beforehand (20% in values, 50% in their differences, and 85% of those with the right sign). Its mean signed error is -9.8%, and its largest is 3.71 Å². Its differences between related molecules are 38% off, and 10 of the 11 that are clearly not zero have the right sign. On those 13, BEB on G₀W₀'s levels is off by 22.7%, and misses the limits too. On 7 more (alcohols, oxides of nitrogen and C2H2), which are too few to judge, the two are off by 12.5% and 20.6%, or 16.1% and 19.5% with a rough value for SiMe4.", "The rates, and the cross sections away from the peak, aren't checked.", "On 240 measured photoelectron bands up to 20 eV, of 50 small closed-shell molecules with no metal (matched in order), G₀W₀ is off by a mean of 0.24 eV (1.6%) and at most 1.0 eV, which passes the limit of 3% that was set beforehand. On 58 measured first bands of closed shells, many with heavy atoms, G₀W₀ is off by a mean of 0.15 eV (1.3%) and at most 0.5 eV, which passes the limit of 3% that was set beforehand. Radicals' aren't checked.", "On 16 measured polarisabilities (of hydrides, halides, three metallocenes and OsO4), ωB97M-V is off by a mean of 0.31 Å³ (3.6%), which passes the limit of 6% that was set beforehand, as do its trends. It had no case like this one, so this counts as unchecked."], "vertical_ionisation_energy_eV": {"ωB97M-V": 7.24, "PBE0-D3(BJ)": 7.44, "r²SCAN-D4": 7.5, "B2GP-PLYP-D3(BJ)": 7.31, "CCSD(T)": 7.33}, "Hartree–Fock_orbitals_[binding_eV,kinetic_eV,electrons]": [[8.5, 24.4, 1, "moved to the ionisation energy"], [10.3, 39.6, 1], [10.6, 41.9, 1], [13.0, 31.9, 2], [13.3, 32.1, 2], [13.9, 28.8, 2], [14.2, 31.5, 3], [14.4, 28.4, 1], [14.9, 27.7, 1], [15.2, 27.5, 1], [15.6, 31.9, 2], [16.2, 28.4, 3], [16.6, 26.8, 1], [17.7, 28.8, 2], [19.0, 31.3, 2], [22.2, 37.9, 2], [23.5, 35.1, 2], [26.7, 39.0, 2], [28.1, 36.4, 2], [33.2, 47.2, 2], [206.4, 296.7, 2], [305.9, 435.9, 8], [423.4, 601.8, 2]], "BEB_cross_section_Å²": {"8 eV": 0.129, "10 eV": 0.471, "12 eV": 0.92, "15 eV": 1.95, "20 eV": 5.06, "30 eV": 9.9, "50 eV": 14.0, "70 eV": 14.9, "100 eV": 14.5, "200 eV": 11.5, "500 eV": 6.71, "1000 eV": 4.06}, "its_peak": {"eV": 74, "Å²": 14.9}, "BEB_rate_coefficient_for_Maxwellian_electrons_m³_per_s": {"kT = 2 eV": {"value": 5.9e-16, "with_the_methods'_highest_and_lowest_ionisation_energies": [5.1e-16, 5.9e-16]}, "kT = 3 eV": {"value": 3.5e-15, "with_the_methods'_highest_and_lowest_ionisation_energies": [3.2e-15, 3.5e-15]}, "kT = 5 eV": {"value": 2e-14, "with_the_methods'_highest_and_lowest_ionisation_energies": [1.9e-14, 2e-14]}, "kT = 10 eV": {"value": 1e-13, "with_the_methods'_highest_and_lowest_ionisation_energies": [9.9e-14, 1e-13]}}, "on_G₀W₀'s_levels": {"G₀W₀_levels_[binding_eV,kinetic_eV,electrons,make-up]": [[7.6, 24.8, 1, "69% B 2p"], [9.8, 41.5, 2, "57% N 2p"], [12.4, 32.8, 2, "42% C 2p, 42% H 1s"], [12.7, 32.3, 2, "48% C 2p, 42% H 1s"], [13.1, 28.9, 1, "42% H 1s, 31% C 2p"], [13.5, 31.1, 5, "55% C 2p, 32% H 1s"], [14.3, 28.2, 2, "46% C 2p, 36% H 1s"], [14.6, 32.8, 2, "58% C 2p"], [15.2, 29.2, 3, "59% C 2p, 24% H 1s"], [15.5, 28.2, 1, "49% C 2p, 30% H 1s"], [16.5, 29.6, 2, "52% C 2p, 22% N 2p"], [17.5, 31.5, 2, "43% C 2p, 22% H 1s"], [20.0, 38.8, 2, "26% H 1s, 25% C 2s"], [21.2, 36.1, 2, "36% C 2s, 31% H 1s"], [23.5, 40.1, 2, "43% C 2s, 26% H 1s"], [24.7, 37.5, 2, "58% C 2s, 25% H 1s"], [28.3, 47.7, 2, "43% N 2s, 24% C 2s"], [186.0, 296.2, 2, "99% B 1s", "DFT's"], [280.0, 435.5, 8, "99% C 1s", "DFT's"], [392.5, 601.3, 2, "100% N 1s", "DFT's"]], "BEB_cross_section_Å²": {"8 eV": 0.0509, "10 eV": 0.372, "12 eV": 0.878, "15 eV": 2.27, "20 eV": 5.89, "30 eV": 11.2, "50 eV": 15.5, "70 eV": 16.4, "100 eV": 15.8, "200 eV": 12.4, "500 eV": 7.24, "1000 eV": 4.37}, "its_peak": {"eV": 72, "Å²": 16.4}, "BEB_rate_coefficient_for_Maxwellian_electrons_m³_per_s": {"kT = 2 eV": 5.5e-16, "kT = 3 eV": 3.7e-15, "kT = 5 eV": 2.2e-14, "kT = 10 eV": 1.1e-13}, "agreement": "Its first level, at 7.64 eV, is 6% above ωB97M-V's vertical ionisation energy. Its peak is 10% above that on Hartree–Fock's levels, and its rate at kT = 3 eV is 5% above theirs."}, "in_ωB97M-V": {"dipole_moment_D": 2.49, "mean_polarisability_Å³": 11.8}, "atoms_in_ωB97X-D3(BJ)_Å": "B 0.000 0.000 0.000; H 0.140 0.748 0.930; C 1.149 -2.705 1.727; C 1.703 -1.644 0.782; N 0.703 -1.168 -0.186; C 0.504 -2.028 -1.358; C 1.579 -1.833 -2.423; H 1.930 -3.053 2.421; H 0.773 -3.582 1.178; H 0.317 -2.293 2.320; H 2.057 -0.777 1.358; H 2.574 -2.037 0.232; H -0.485 -1.797 -1.778; H 0.476 -3.081 -1.030; H 1.567 -0.796 -2.791; H 1.404 -2.507 -3.277; H 2.586 -2.045 -2.031", "run_times": ["ωB97X-D3(BJ) relaxations of a neutral species, with its vibrations, and its single points in four functionals and with spin–orbit coupling, and its ions at that structure, its Hartree–Fock orbitals and its dipole in small fields, in PySCF (17 atoms): 567 s on 8 vCPUs (Intel Xeon).", "ωB97X-D3(BJ) single points of a neutral and its cation, with the neutral's Hartree–Fock orbitals and G0W0 levels, in PySCF (17 atoms): 113 s on 4 vCPUs (AMD EPYC)."]}